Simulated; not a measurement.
{"formula": "MgH2P2O6·4H2O", "space_group": "P-1", "property": "band gap under pressure", "method": {"name": "r²SCAN+rVV10, from cells of slightly less and more volume with the shape and atoms relaxed, at 0 K", "program": "dft", "known_error": "In our tests of r²SCAN on nine mostly stiff crystals without moments, the gap's dE/d ln V was on average 1.0 eV from the measured one and its dE/dP 7 meV per GPa, though a soft crystal's error per GPa can be many times that."}, "notes": ["Its molecules, chains or layers are only weakly bound to one another, so the modulus, and any slope per GPa, is rough.", "The remaining notes are on the crystal's structure and ground state.", "The gap in r²SCAN+rVV10 is typically 20 to 30% too narrow, by our tests."], "caution": "Some of these results are doubtful; see the notes after them.", "values": {"gap_slope_with_pressure_meV_per_GPa": 70.3, "gap_slope_with_log_volume_eV": -2.47, "least_direct_gap_slope_with_log_volume_eV": null, "hydrostatic_bulk_modulus_GPa": 35.1}, "structure": {"cell": {"a": 5.077, "b": 6.478, "c": 7.066, "alpha": 112.04, "beta": 98.59, "gamma": 98.15}, "sites": [["Mg", "1a", 0, 0, 0], ["H", "2i", 0.2303, 0.3314, 0.8964], ["H", "2i", 0.2431, 0.4455, 0.1408], ["H", "2i", 0.3136, 0.8692, 0.261], ["H", "2i", 0.372, 0.2892, 0.5696], ["H", "2i", 0.5178, 0.0316, 0.2027], ["P", "2i", 0.0612, 0.6728, 0.5095], ["O", "2i", 0.1381, 0.8358, 0.7358], ["O", "2i", 0.1983, 0.2881, 0.6182], ["O", "2i", 0.2272, 0.3018, 0.021], ["O", "2i", 0.2799, 0.6751, 0.3857], ["O", "2i", 0.3249, 0.9709, 0.1886]], "relaxed_in": "r²SCAN+rVV10", "starting_structure": "a measured one from the Crystallography Open Database"}, "ground_state": {"method": "r²SCAN+rVV10", "program": "dft", "energy_above_hull_meV_per_atom": 37, "band_gap_eV": 5.97, "magnetic_order": "none"}, "notes_on_the_results": {"notes": ["With 2% less and more volume (steps of 0.02 in ln V), and the shape and atoms relaxed, the pressure changes by +0.72 and −0.68 GPa, which is a bulk modulus of 35.1 GPa. Each 1% of volume changes a by 0.32%, b by 0.87% and c by −0.06%, and the angles too.", "The r²SCAN+rVV10 gap changes by +48 meV when squeezed and by −51 meV when stretched, so dE/d ln V is −2.47 eV and dE/dP is 70.3 meV per GPa.", "The least direct gap changes by +14 meV when squeezed and by −60 meV when stretched. Those make no single slope. The squeezed side alone gives a dE/d ln V of −0.72 eV and the stretched side −3.00, and neither counts as a result."]}, "run_times": {"this_property": ["r²SCAN+rVV10 relaxation in a fixed cell, 11 runs (23 atoms, 200 k-points): from 16 s (1 step) to 33 s (7 steps) on 16 vCPUs (AMD EPYC), summing to 5.0 min.", "r²SCAN+rVV10 single point with band energies, 3 runs (23 atoms, 45 k-points, bands at 77 k-points): 8 to 10 s each on 16 vCPUs (AMD EPYC), summing to 26 s.", "Together these used 86 vCPU-minutes."]}}